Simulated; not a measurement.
{"material": "amorphous Hf₀.₇Ti₀.₃O₁.₄₅N₀.₃₆ on monolayer WSe₂", "family": "amorphous insulators on monolayer channels", "design": {"channel": "WSe2", "host": "Hf", "guest": "Ti", "share": 0.3, "nitrogen": 0.2}, "what": "one periodic stack of amorphous Hf₀.₇Ti₀.₃O₁.₄₅N₀.₃₆ and monolayer WSe₂, with two interfaces", "formula": "Hf30Ti13W12H8N16O66Se24", "method": "A stack is periodic, with one perfect trigonal prismatic sheet of 12 formula units between the two faces of a film of the insulator. The film was melted and quenched alone by the learned potential PET-MAD, with every mass set to 25 u, and four hydrogens on each face, which extra anions balance (two H₂O in an oxide). Restraints kept it within 21 Å, the anions apart, and each hydrogen on an anion near its face. That potential, with D3's dispersion, laid the sheet on the film and set the stack's height. Then r²SCAN+rVV10 relaxed its atoms for up to about eight steps at Γ, and r²SCAN at one other k-point lined up the sheet and the film's middle by the potentials at their atoms. The insulator's edges are medians over 6 cells of the glass alone, which PET-MAD quenched and r²SCAN relaxed. They are from PBE0 with 1/ε∞ of exact exchange, in one snapshot of PET-MAD's zero-point and 300 K vibrations. The sheet is cut from the 2H crystal, as r²SCAN+rVV10 relaxes that. Its edges are the free sheet's in HSE06, each moved as spin–orbit coupling moves r²SCAN's. The code is our DFT code, but for the crystal, the spin–orbit shifts and the glass's ε∞, which are VASP's.", "check_against_measurements": {"summary": "This method failed its check, against 20 barriers for holes by photoemission on MoS₂ and WS₂ of one or more layers. A change of insulator was 1.31 eV off (root mean square), where 0.5 was allowed and predicting no change gives 1.28. The values were 1.0 eV off, and the worst, one each of TiO₂ and ZnO, 2.5 eV. Three changes of channel on silica were 0.95 eV off, against 0.57. Six conduction edges by internal photoemission were from 0.4 eV too low to 1.4 eV too high. These figures are from before hydrogen was tethered to the anions in the melt. The channel's gap, which the barrier for electrons subtracts, is unchecked, as are the density, the permittivity and the bonds.", "properties": {}}, "caveats": ["The barriers rest on the dipoles of the film's faces, which the potential and the assumed amount of hydrogen set, and the standard errors leave that out. The potential feels no long-range field, and nothing keeps a film unpolarised. So a stack's barriers are for the film's middle, between faces whose own can differ by 2 eV. An insulator that is grown on a sheet may meet it quite differently, and its screening of the sheet's gap isn't included.", "A stack has a gap if r²SCAN gives it over 0.3 eV at its one k-point. The others are averaged in, and the mean is unsound if they are the majority.", "By our own rule, a cell is partly crystallised if its cations' strongest Bragg peak is over half a perfect crystal's. Glassy ones have 0.15 to 0.4 of it, and some lie between.", "The hybrid's gaps of these glasses can miss those of real films by about 2 eV either way. Silica's is 9.9 eV against a measured 8.9 (Afanas'ev and Stesmans, 2000).", "The quick quench leaves defects in some films, such as molecules of water, or silicon with under four anions."], "this_stack": {"electron_barrier_ev": 0.804, "hole_barrier_ev": 1.526, "r2scan_gap_at_one_k_point_ev": 2.097}, "mean_of_all_stacks": {"electron_barrier_ev": 0.679, "hole_barrier_ev": 1.654, "percent_with_a_gap": 100.0}, "partly_crystallised": false, "strongest_bragg_peak_of_the_cations": 0.364, "closest_pair_across_without_hydrogen": {"atoms": "Se–N", "angstrom": 2.99}, "hydrogens_on_no_anion": 0, "oxygens_with_two_or_more_hydrogens": 0, "quench_ps": 14.4, "structure_from_learned_potential": {"lattice_angstrom": [[11.424, 0.0, 0.0], [-5.712, 9.894, 0.0], [0.0, 0.0, 26.126]], "sites_fractional": [["W", 0.1815, 0.6665, 0.0742], ["Se", 0.8462, 0.332, 0.0106], ["Se", 0.8462, 0.3355, 0.1363], ["W", 0.3467, 0.9995, 0.0747], ["Se", 0.0144, 0.6672, 0.0105], ["Se", 0.0147, 0.666, 0.1368], ["W", 0.1798, 0.1661, 0.0749], ["Se", 0.8461, 0.8331, 0.0115], ["Se", 0.8461, 0.8304, 0.1382], ["W", 0.3463, 0.4997, 0.0748], ["Se", 0.0125, 0.165, 0.0113], ["Se", 0.0143, 0.1673, 0.1387], ["W", 0.5123, 0.8322, 0.0757], ["Se", 0.1803, 0.4994, 0.0107], ["Se", 0.1796, 0.4998, 0.1383], ["W", 0.5117, 0.3316, 0.0739], ["Se", 0.1801, 0.9998, 0.0111], ["Se", 0.1799, 0.9992, 0.1384], ["W", 0.6782, 0.6649, 0.0747], ["Se", 0.345, 0.3327, 0.0108], ["Se", 0.3468, 0.3328, 0.1384], ["W", 0.8479, 0.0001, 0.0758], ["Se", 0.5127, 0.6669, 0.0113], ["Se", 0.5126, 0.6654, 0.139], ["W", 0.6784, 0.1666, 0.0746], ["Se", 0.3483, 0.8335, 0.011], ["Se", 0.3456, 0.8328, 0.1388], ["W", 0.8456, 0.5005, 0.0733], ["Se", 0.5127, 0.165, 0.0104], ["Se", 0.5126, 0.1667, 0.1384], ["W", 0.014, 0.8333, 0.0746], ["Se", 0.6784, 0.4995, 0.0102], ["Se", 0.6776, 0.4971, 0.137], ["W", 0.0141, 0.3331, 0.0744], ["Se", 0.6809, 0.9989, 0.0129], ["Se", 0.6807, 0.0021, 0.1387], ["O", 0.1279, 0.7666, 0.7568], ["Hf", 0.5754, 0.8267, 0.4166], ["Hf", 0.0448, 0.3765, 0.557], ["Ti", 0.2321, 0.3943, 0.3546], ["O", 0.5694, 0.0013, 0.3917], ["Hf", 0.3865, 0.9826, 0.4182], ["N", 0.4147, 0.0111, 0.6972], ["N", 0.7436, 0.6927, 0.3166], ["O", 0.7836, 0.9874, 0.4096], ["O", 0.5989, 0.6388, 0.5517], ["Ti", 0.5859, 0.6108, 0.3571], ["O", 0.3023, 0.2085, 0.6383], ["O", 0.2379, 0.8836, 0.3688], ["O", 0.0476, 0.4946, 0.4993], ["N", 0.0246, 0.0466, 0.4497], ["O", 0.9286, 0.7611, 0.4501], ["O", 0.5043, 0.1554, 0.5979], ["N", 0.8258, 0.05, 0.675], ["Ti", 0.5387, 0.1788, 0.7311], ["O", 0.9668, 0.2264, 0.4226], ["O", 0.2441, 0.6203, 0.7026], ["O", 0.2979, 0.6926, 0.5357], ["Ti", 0.6135, 0.3754, 0.4412], ["O", 0.4957, 0.1961, 0.3975], ["Hf", 0.1074, 0.6594, 0.3428], ["O", 0.2428, 0.9663, 0.5723], ["Hf", 0.6787, 0.1919, 0.5413], ["O", 0.926, 0.6457, 0.3596], ["N", 0.8193, 0.6271, 0.2357], ["Hf", 0.4556, 0.2816, 0.3343], ["O", 0.581, 0.274, 0.5041], ["Hf", 0.7381, 0.7246, 0.4939], ["Hf", 0.5174, 0.3303, 0.6309], ["N", 0.8899, 0.6457, 0.6586], ["O", 0.2341, 0.444, 0.4216], ["O", 0.8851, 0.2492, 0.2457], ["Hf", 0.5938, 0.9992, 0.8145], ["O", 0.0004, 0.9302, 0.3533], ["O", 0.7521, 0.9056, 0.2441], ["O", 0.5542, 0.5253, 0.6465], ["O", 0.6207, 0.6483, 0.7407], ["Ti", 0.2125, 0.2504, 0.5847], ["N", 0.7185, 0.9391, 0.7818], ["O", 0.4089, 0.867, 0.6014], ["O", 0.7905, 0.4369, 0.4464], ["O", 0.0427, 0.0901, 0.6232], ["Hf", 0.8529, 0.0054, 0.5947], ["O", 0.7069, 0.4304, 0.6083], ["O", 0.8254, 0.6306, 0.5359], ["Hf", 0.4884, 0.859, 0.5297], ["O", 0.5348, 0.845, 0.6922], ["O", 0.5945, 0.0472, 0.2625], ["Hf", 0.157, 0.9405, 0.3047], ["N", 0.6977, 0.7251, 0.4119], ["Hf", 0.3051, 0.801, 0.7302], ["O", 0.2015, 0.2254, 0.3834], ["O", 0.1748, 0.8126, 0.6563], ["Hf", 0.2436, 0.5994, 0.465], ["N", 0.6038, 0.3362, 0.281], ["O", 0.0904, 0.7607, 0.5216], ["O", 0.4496, 0.6429, 0.4694], ["O", 0.6111, 0.5171, 0.4701], ["O", 0.0745, 0.2673, 0.3181], ["Ti", 0.8676, 0.7665, 0.3811], ["N", 0.5231, 0.327, 0.7112], ["Hf", 0.9532, 0.6001, 0.4779], ["O", 0.4034, 0.4348, 0.3322], ["O", 0.8276, 0.1001, 0.327], ["Ti", 0.7568, 0.0576, 0.2635], ["Ti", 0.9629, 0.3552, 0.3104], ["O", 0.5471, 0.145, 0.7965], ["O", 0.0424, 0.221, 0.727], ["N", 0.229, 0.4001, 0.5236], ["Hf", 0.7633, 0.1597, 0.4015], ["Hf", 0.7432, 0.6366, 0.6074], ["Hf", 0.7782, 0.5167, 0.3026], ["N", 0.8847, 0.9073, 0.531], ["O", 0.1483, 0.3656, 0.6216], ["O", 0.1357, 0.9994, 0.695], ["Hf", 0.5633, 0.9955, 0.6505], ["O", 0.3903, 0.8128, 0.4473], ["Hf", 0.3792, 0.1462, 0.5251], ["Hf", 0.8907, 0.471, 0.64], ["O", 0.4193, 0.8497, 0.7907], ["Ti", 0.833, 0.7942, 0.2538], ["O", 0.3253, 0.4307, 0.7211], ["Hf", 0.4416, 0.4854, 0.5107], ["O", 0.6781, 0.1756, 0.6927], ["O", 0.6645, 0.0165, 0.5793], ["N", 0.9488, 0.3831, 0.6966], ["O", 0.4187, 0.3412, 0.5654], ["O", 0.6246, 0.456, 0.3705], ["O", 0.3787, 0.3048, 0.4673], ["Ti", 0.8574, 0.2088, 0.7196], ["Ti", 0.8725, 0.0465, 0.4829], ["Hf", 0.197, 0.7568, 0.5828], ["N", 0.6094, 0.9947, 0.8914], ["O", 0.0096, 0.9119, 0.2542], ["Hf", 0.2818, 0.0233, 0.6469], ["O", 0.831, 0.3234, 0.355], ["Hf", 0.7035, 0.8392, 0.7152], ["O", 0.1585, 0.7786, 0.2822], ["O", 0.9543, 0.5059, 0.2881], ["O", 0.9048, 0.8867, 0.7262], ["Hf", 0.1782, 0.2504, 0.4645], ["O", 0.8458, 0.3232, 0.5803], ["O", 0.7465, 0.1588, 0.4771], ["Hf", 0.0181, 0.7948, 0.7068], ["Hf", 0.0719, 0.9367, 0.5025], ["N", 0.1856, 0.1362, 0.5318], ["Hf", 0.9913, 0.1029, 0.3727], ["O", 0.0649, 0.5578, 0.601], ["O", 0.2696, 0.0154, 0.4669], ["O", 0.1146, 0.6424, 0.4228], ["N", 0.9503, 0.1719, 0.5378], ["O", 0.4817, 0.0207, 0.5089], ["O", 0.3142, 0.1199, 0.2978], ["O", 0.1453, 0.5032, 0.3349], ["Ti", 0.5014, 0.4863, 0.7153], ["Hf", 0.1584, 0.4256, 0.6939], ["O", 0.6589, 0.8761, 0.493], ["O", 0.4921, 0.7022, 0.3571], ["Ti", 0.0009, 0.0639, 0.6935], ["O", 0.805, 0.2041, 0.7898], ["O", 0.7623, 0.8159, 0.6311], ["H", 0.8894, 0.6257, 0.2121], ["H", 0.5839, 0.1232, 0.2729], ["H", 0.58, 0.3089, 0.2437], ["H", 0.8758, 0.294, 0.2154], ["H", 0.5708, 0.0343, 0.9164], ["H", 0.8075, 0.9731, 0.8008], ["H", 0.6395, 0.9375, 0.9107], ["H", 0.813, 0.2873, 0.8021]]}, "structure_after_r2scan": {"lattice_angstrom": [[11.424, 0.0, 0.0], [-5.712, 9.894, 0.0], [0.0, 0.0, 26.126]], "sites_fractional": [["W", 0.2025, 0.6754, 0.0769], ["Se", 0.8683, 0.3425, 0.0127], ["Se", 0.8676, 0.3453, 0.139], ["W", 0.3679, 0.0082, 0.0772], ["Se", 0.0362, 0.6768, 0.0126], ["Se", 0.0364, 0.6754, 0.1403], ["W", 0.2005, 0.1747, 0.0773], ["Se", 0.868, 0.8423, 0.0139], ["Se", 0.8677, 0.8399, 0.1407], ["W", 0.3679, 0.5085, 0.0773], ["Se", 0.0341, 0.1745, 0.0132], ["Se", 0.0355, 0.1764, 0.1418], ["W", 0.535, 0.8423, 0.0779], ["Se", 0.2018, 0.5083, 0.0131], ["Se", 0.201, 0.5083, 0.1412], ["W", 0.5331, 0.3403, 0.076], ["Se", 0.2015, 0.0087, 0.0132], ["Se", 0.2022, 0.0089, 0.1414], ["W", 0.6995, 0.674, 0.0771], ["Se", 0.366, 0.3414, 0.0129], ["Se", 0.3683, 0.3412, 0.141], ["W", 0.8692, 0.0097, 0.0779], ["Se", 0.5339, 0.6759, 0.0134], ["Se", 0.5342, 0.6748, 0.1417], ["W", 0.7002, 0.176, 0.0765], ["Se", 0.3694, 0.8421, 0.0133], ["Se", 0.3679, 0.842, 0.1416], ["W", 0.8676, 0.5109, 0.076], ["Se", 0.5333, 0.1733, 0.0124], ["Se", 0.5341, 0.1758, 0.1408], ["W", 0.036, 0.8422, 0.0773], ["Se", 0.6997, 0.5086, 0.0122], ["Se", 0.6979, 0.5058, 0.1398], ["W", 0.0353, 0.3419, 0.0769], ["Se", 0.7026, 0.0087, 0.014], ["Se", 0.7029, 0.0124, 0.1409], ["O", 0.1247, 0.7744, 0.7551], ["Hf", 0.5742, 0.8222, 0.4152], ["Hf", 0.0391, 0.3828, 0.5542], ["Ti", 0.2261, 0.373, 0.3505], ["O", 0.5551, 0.9837, 0.3865], ["Hf", 0.3858, 0.9779, 0.4216], ["N", 0.3958, 0.0086, 0.6956], ["N", 0.7522, 0.6795, 0.3205], ["O", 0.7808, 0.9957, 0.4114], ["O", 0.5846, 0.6459, 0.5538], ["Ti", 0.589, 0.6062, 0.3584], ["O", 0.2909, 0.2047, 0.637], ["O", 0.2326, 0.8821, 0.3738], ["O", 0.0487, 0.4949, 0.4934], ["N", 0.0163, 0.0618, 0.451], ["O", 0.924, 0.7622, 0.4529], ["O", 0.4843, 0.1461, 0.5982], ["N", 0.8146, 0.0561, 0.6746], ["Ti", 0.5189, 0.175, 0.7322], ["O", 0.9526, 0.256, 0.3947], ["O", 0.2328, 0.6212, 0.6998], ["O", 0.2959, 0.6867, 0.5354], ["Ti", 0.6212, 0.3795, 0.4462], ["O", 0.51, 0.189, 0.4006], ["Hf", 0.1113, 0.6411, 0.3358], ["O", 0.219, 0.9581, 0.5666], ["Hf", 0.6889, 0.1923, 0.5365], ["O", 0.9389, 0.6346, 0.3698], ["N", 0.8305, 0.6093, 0.2413], ["Hf", 0.4575, 0.2727, 0.3385], ["O", 0.5816, 0.2718, 0.5065], ["Hf", 0.7357, 0.7281, 0.4998], ["Hf", 0.5072, 0.3255, 0.6318], ["N", 0.8706, 0.6398, 0.6648], ["O", 0.2269, 0.4283, 0.4166], ["O", 0.8868, 0.2411, 0.2485], ["Hf", 0.5847, 0.003, 0.8141], ["O", 0.9946, 0.9249, 0.3547], ["O", 0.7621, 0.8951, 0.2462], ["O", 0.5257, 0.5131, 0.6466], ["O", 0.6056, 0.6502, 0.7375], ["Ti", 0.2071, 0.2515, 0.5853], ["N", 0.7074, 0.9416, 0.7811], ["O", 0.392, 0.8709, 0.5995], ["O", 0.7995, 0.4408, 0.4487], ["O", 0.0343, 0.0967, 0.6233], ["Hf", 0.8454, 0.013, 0.5961], ["O", 0.6944, 0.434, 0.6093], ["O", 0.8292, 0.6713, 0.5506], ["Hf", 0.4797, 0.8589, 0.5294], ["O", 0.5222, 0.8525, 0.6905], ["O", 0.5899, 0.0283, 0.253], ["Hf", 0.1624, 0.9352, 0.3101], ["N", 0.6994, 0.7235, 0.4124], ["Hf", 0.3006, 0.8033, 0.7294], ["O", 0.1907, 0.2074, 0.3818], ["O", 0.1507, 0.8086, 0.6505], ["Hf", 0.2518, 0.5835, 0.4648], ["N", 0.5959, 0.3358, 0.2821], ["O", 0.0921, 0.7533, 0.5106], ["O", 0.4501, 0.6247, 0.462], ["O", 0.6243, 0.5202, 0.4783], ["O", 0.0675, 0.2409, 0.3121], ["Ti", 0.8674, 0.7615, 0.3832], ["N", 0.509, 0.3261, 0.7123], ["Hf", 0.9832, 0.6093, 0.4556], ["O", 0.4017, 0.421, 0.3344], ["O", 0.8058, 0.0845, 0.3245], ["Ti", 0.7548, 0.0445, 0.2595], ["Ti", 0.9563, 0.3301, 0.3173], ["O", 0.5292, 0.1436, 0.7974], ["O", 0.0294, 0.2238, 0.7273], ["N", 0.2283, 0.4057, 0.5182], ["Hf", 0.7396, 0.1563, 0.3942], ["Hf", 0.7268, 0.6391, 0.6151], ["Hf", 0.7774, 0.4919, 0.3096], ["N", 0.8823, 0.9212, 0.5304], ["O", 0.1457, 0.3725, 0.6184], ["O", 0.124, 0.0016, 0.6925], ["Hf", 0.5483, 0.0025, 0.6482], ["O", 0.3945, 0.8076, 0.45], ["Hf", 0.3767, 0.146, 0.525], ["Hf", 0.8809, 0.4759, 0.638], ["O", 0.4119, 0.8502, 0.79], ["Ti", 0.8404, 0.7772, 0.2569], ["O", 0.3078, 0.4267, 0.7217], ["Hf", 0.4459, 0.4868, 0.5132], ["O", 0.6606, 0.1772, 0.6927], ["O", 0.652, 0.017, 0.5778], ["N", 0.9377, 0.3825, 0.6927], ["O", 0.4145, 0.3381, 0.5649], ["O", 0.6238, 0.4489, 0.3756], ["O", 0.3895, 0.3067, 0.466], ["Ti", 0.8438, 0.2102, 0.7183], ["Ti", 0.8604, 0.0427, 0.4849], ["Hf", 0.1849, 0.7527, 0.5772], ["N", 0.5958, 0.9964, 0.8911], ["O", 0.0148, 0.8927, 0.2567], ["Hf", 0.2644, 0.0154, 0.643], ["O", 0.7927, 0.3163, 0.3456], ["Hf", 0.6895, 0.8426, 0.7141], ["O", 0.1714, 0.778, 0.2833], ["O", 0.9591, 0.4928, 0.2913], ["O", 0.893, 0.8912, 0.7256], ["Hf", 0.1924, 0.2517, 0.462], ["O", 0.8384, 0.3354, 0.5767], ["O", 0.7438, 0.1632, 0.4697], ["Hf", 0.0089, 0.7973, 0.7066], ["Hf", 0.0671, 0.9352, 0.5031], ["N", 0.183, 0.1408, 0.5312], ["Hf", 0.9777, 0.0957, 0.3725], ["O", 0.0558, 0.5587, 0.5979], ["O", 0.2628, 0.0219, 0.4648], ["O", 0.1428, 0.6312, 0.4134], ["N", 0.9226, 0.1753, 0.539], ["O", 0.4718, 0.0193, 0.505], ["O", 0.3177, 0.113, 0.3012], ["O", 0.1451, 0.4809, 0.3286], ["Ti", 0.4837, 0.4835, 0.7158], ["Hf", 0.1465, 0.4272, 0.6912], ["O", 0.6472, 0.8699, 0.4924], ["O", 0.4983, 0.6981, 0.3545], ["Ti", 0.9918, 0.0669, 0.6945], ["O", 0.7866, 0.2031, 0.7891], ["O", 0.7486, 0.8216, 0.6326], ["H", 0.9097, 0.6133, 0.2219], ["H", 0.5635, 0.0941, 0.2615], ["H", 0.5709, 0.3136, 0.2446], ["H", 0.8833, 0.2983, 0.2221], ["H", 0.5441, 0.0212, 0.9161], ["H", 0.8007, 0.9851, 0.7976], ["H", 0.6377, 0.9498, 0.9105], ["H", 0.7953, 0.2859, 0.8024]]}, "definitions": "The barrier for holes is the channel's valence edge less the insulator's, and that for electrons is the insulator's conduction edge less the channel's. By our own rule, the glass's valence edge passes over one filled level for every 20 anions, which in oxides usually puts it 0.2 to 0.7 eV under the highest, and with nitrogen can put it further. Its conduction edge passes over up to as many empty levels that are spread over fewer than ten atoms.", "run_times": ["r²SCAN and HSE06 on the channel in our DFT code, 2 runs (3 to 12 atoms): 24 to 45 s each on 16 vCPUs (AMD EPYC, Intel Xeon).", "melt, quench and vibrations of the glass with PET-MAD, 6 runs (104 atoms): 2,166 to 2,610 s each on 4 vCPUs (AMD EPYC).", "r²SCAN relaxation of the glass in our DFT code, 6 runs (104 atoms): 320 to 1,186 s each on 16 vCPUs (AMD EPYC, Intel Xeon).", "levels of the glass in our DFT code, once with HSE06 and twice with dielectric-dependent PBE0, 6 runs (104 atoms): 427 to 773 s each on 16 vCPUs (AMD EPYC, Intel Xeon).", "melt and quench of the film with PET-MAD, 16 runs (133 atoms): 2,144 to 3,457 s each on 4 vCPUs (AMD EPYC).", "relaxation of the sheet on the film with PET-MAD and D3, 16 runs (169 atoms): 366 to 717 s each on 4 vCPUs (AMD EPYC).", "r²SCAN+rVV10 relaxation of the stack in our DFT code, 16 runs (169 atoms): 132 to 255 s each on 16 vCPUs (AMD EPYC, Intel Xeon)."]}